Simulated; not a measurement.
{"formula": "CeOs2B2", "space_group": "Fddd", "property": "plasma frequency and Fermi velocity", "method": {"name": "r²SCAN", "program": "The DFT code and BoltzTraP2 26.3.1", "known_error": "In our tests on 28 metals, its plasma frequencies missed the measured ones by 13% in the median and were mostly too high, most of all in the magnets Fe and FeSn, at 1.7 and 2.6 times the measured."}, "notes": ["BoltzTraP2 interpolated the bands from 254 irreducible k-points. The sums over the Fermi surface are at 300 K, without spin–orbit coupling. The plasma frequency is Drude's, unscreened. All electrons are taken to have one mean free path λ, which isn't calculated. Correlations that make electrons heavier are left out.", "These are the figures of the magnetic order that is given, and can change much with that order.", "Where Ce's 4f states lie at the Fermi level, their correlation can make the real velocity and plasma frequency far lower.", "The remaining notes are on the crystal's structure and ground state.", "r²SCAN leaves the 4f electron of trivalent Ce at the Fermi level, which can make an insulator a metal. A partly filled 4f shell has several states in r²SCAN, and a calculation can end in one that is up to 0.1 eV per atom above the lowest.", "r²SCAN can give a metal moments that are too large, or that the real one lacks, and can choose the wrong order."], "caution": "The crystal's structure or ground state is in some doubt; see the notes after the results.", "values": {"plasma_frequency_eV": 2.47, "rms_fermi_velocity_1e5_m_per_s": 1.91, "resistivity_times_mean_free_path_1e-16_ohm_m2": 21.6, "lowest_plasma_frequency_eV": 1.9, "highest_plasma_frequency_eV": 3.02, "resistivity_times_mean_free_path_along_best_axis_1e-16_ohm_m2": 17.6, "resistivity_times_mean_free_path_along_worst_axis_1e-16_ohm_m2": 24.7, "spin_polarisation_of_current_percent": -49}, "structure": {"origin_choice": 2, "cell": {"a": 6.608, "b": 9.008, "c": 10.028}, "sites": [["Ce", "8a", 0.125, 0.125, 0.125], ["Os", "16g", 0.125, 0.125, 0.4872], ["B", "16f", 0.125, 0.4405, 0.125]], "relaxed_in": "r²SCAN", "starting_structure": "a calculated one from the Materials Project"}, "ground_state": {"method": "r²SCAN", "program": "dft", "energy_above_hull_meV_per_atom": 0, "magnetic_order": "ferromagnetic", "kind_of_order_is_decided_in_this_method": false}, "notes_on_the_results": {"notes": ["The plasma frequency is 3.02 eV along b, 2.36 along c and 1.90 along a, with a root mean square of 2.47.", "The resistivity times λ is 17.6 × 10⁻¹⁶ Ω m² along b, 23.8 along a and 24.7 along c, with a harmonic mean of 21.6.", "The mean plasma frequency is 1.25 eV for the majority spin and 2.13 eV for the minority spin, which add in squares. In these sums the two spins have 0.81 and 0.15 states per eV and atom, with root-mean-square velocities of 1.05 and 4.13 × 10⁵ m/s. With one relaxation time, the current's spin polarisation is 49%, in favour of the minority spin.", "The remaining notes are on the crystal's structure and ground state.", "The magnetic order is undecided, since the lowest states are too close to rank with confidence."]}, "run_times": {"this_property": ["r²SCAN single point with band energies, 3 runs (10 atoms, 576 k-points, spin-polarised): from 75 s (bands at 99 k-points) to 79 s (bands at 320 k-points) on 16 vCPUs (AMD EPYC), summing to 3.9 min.", "BoltzTraP2, band interpolation and Boltzmann transport, 2 runs (10 atoms, 12 bands): 8 s (99 irreducible k-points) and 9 s (254 irreducible k-points) on 4 vCPUs (AMD EPYC).", "Together these used 63 vCPU-minutes."]}}